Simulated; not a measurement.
{"formula": "MoRu3", "space_group": "P6_3/mmc", "property": "shifts of the vibrations at Γ with pressure", "method": {"name": "harmonic modes at Γ, from force constants by perturbation theory in r²SCAN, in cells with 2% less and more volume, with the shape and atoms relaxed", "program": "The DFT code, with our own scripts for the modes and their slopes", "known_error": "In our only test on a metal, Sb, the slope was nearly twice the measured one, while in 14 insulators without moments, half of 62 measured slopes, all under 10 cm⁻¹ per GPa, were met within 0.4."}, "notes": ["A Grüneisen parameter is −d ln ν/d ln V, and a slope is that times the frequency over the bulk modulus, both at zero pressure and 0 K.", "In our tests, two codes' Grüneisen parameters differed by up to 0.15 for lines above 170 cm⁻¹, and mostly by up to 0.4 for those from 90 to 150, and none under 90 was compared. For a line near 90 cm⁻¹ that pressure softens fast, they were −5.9 and −4.4.", "In our tests on 20 non-magnetic metals in r²SCAN, 1.5 times the k-points along each axis changed the highest line's Grüneisen parameter by 3% or less in 18, and by 10 and 14% in the other two.", "The k-points can move a metal's low modes far: in our tests a denser mesh raised one by half in one metal, and made a large imaginary one real in another."], "caution": "Some of these results are doubtful; see the notes after them.", "structure": {"cell": {"a": 5.462, "c": 4.325}, "sites": [["Mo", "2c", "1/3", "2/3", 0.25], ["Ru", "6h", 0.8333, 0.6666, 0.25]], "relaxed_in": "r²SCAN", "starting_structure": "a calculated one from the Materials Project"}, "values": {"highest_mode_slope_cm-1_per_GPa": 2.0, "highest_mode_gruneisen_parameter": 2.69, "least_gruneisen_parameter_of_modes_from_50_cm-1": 2.0, "modes": [{"frequency_cm-1": 118, "symmetry": "E2g", "allowed_in": "Raman", "gruneisen_parameter": 2.4, "slope_cm-1_per_GPa": 0.9, "kinetic_energy_and_motion": "Mo 58%, Ru 42%"}, {"frequency_cm-1": 130, "symmetry": "B1g", "allowed_in": "neither Raman nor infrared", "gruneisen_parameter": 4.1, "slope_cm-1_per_GPa": 1.7, "kinetic_energy_and_motion": "Mo 99%"}, {"frequency_cm-1": 130, "symmetry": "A2g", "allowed_in": "neither Raman nor infrared", "gruneisen_parameter": 2.1, "slope_cm-1_per_GPa": 0.9, "kinetic_energy_and_motion": "Ru 100%"}, {"frequency_cm-1": 150, "symmetry": "E1g", "allowed_in": "Raman", "gruneisen_parameter": 2.0, "slope_cm-1_per_GPa": 0.9, "kinetic_energy_and_motion": "Ru 100%"}, {"frequency_cm-1": 159, "symmetry": "E2g", "allowed_in": "Raman", "gruneisen_parameter": 2.2, "slope_cm-1_per_GPa": 1.1, "kinetic_energy_and_motion": "Ru 96%"}, {"frequency_cm-1": 172, "symmetry": "B1u", "allowed_in": "neither Raman nor infrared", "gruneisen_parameter": 2.61, "slope_cm-1_per_GPa": 1.4, "kinetic_energy_and_motion": "Ru 100%"}, {"frequency_cm-1": 179, "symmetry": "E1u", "allowed_in": "infrared", "gruneisen_parameter": 3.38, "slope_cm-1_per_GPa": 1.9, "kinetic_energy_and_motion": "Mo 74%, Ru 26%"}, {"frequency_cm-1": 180, "symmetry": "E2g", "allowed_in": "Raman", "gruneisen_parameter": 3.79, "slope_cm-1_per_GPa": 2.1, "kinetic_energy_and_motion": "Ru 62%, Mo 38%"}, {"frequency_cm-1": 193, "symmetry": "A2u", "allowed_in": "infrared", "gruneisen_parameter": 2.53, "slope_cm-1_per_GPa": 1.5, "kinetic_energy_and_motion": "Mo 76%, Ru 24%"}, {"frequency_cm-1": 197, "symmetry": "E2u", "allowed_in": "neither Raman nor infrared", "gruneisen_parameter": 2.5, "slope_cm-1_per_GPa": 1.6, "kinetic_energy_and_motion": "Ru 100%"}, {"frequency_cm-1": 209, "symmetry": "E1u", "allowed_in": "infrared", "gruneisen_parameter": 2.23, "slope_cm-1_per_GPa": 1.5, "kinetic_energy_and_motion": "Ru 98%"}, {"frequency_cm-1": 223, "symmetry": "B2u", "allowed_in": "neither Raman nor infrared", "gruneisen_parameter": 2.66, "slope_cm-1_per_GPa": 1.9, "kinetic_energy_and_motion": "Ru 100%"}, {"frequency_cm-1": 226, "symmetry": "B1g", "allowed_in": "neither Raman nor infrared", "gruneisen_parameter": 3.01, "slope_cm-1_per_GPa": 2.1, "kinetic_energy_and_motion": "Ru 99%"}, {"frequency_cm-1": 238, "symmetry": "A1g", "allowed_in": "Raman", "gruneisen_parameter": 2.69, "slope_cm-1_per_GPa": 2.0, "kinetic_energy_and_motion": "Ru 100%"}], "bulk_modulus_GPa": 319, "percent_change_of_axes_for_1_percent_of_volume": {"a": 0.35, "c": 0.3}}, "ground_state": {"method": "r²SCAN", "program": "dft", "energy_above_hull_meV_per_atom": 0, "magnetic_order": "none"}, "notes_on_the_results": {"notes": ["If it's really a metal, free electrons largely hide the infrared lines.", "A separate calculation of its harmonic spectrum, by frozen waves, found no imaginary mode at its own wavevectors."]}, "run_times": {"this_property": ["r²SCAN relaxation in a fixed cell, 5 runs (8 atoms, 972 k-points): from 8 s (3 steps) to 9 s (1 step) on 16 vCPUs (AMD EPYC), summing to 44 s.", "r²SCAN DFPT Γ-point phonons with their ground state, 3 runs (8 atoms, 972 k-points): 5.3 to 6.5 min each on 16 vCPUs (AMD EPYC), summing to 17 min.", "Together these used 4.8 vCPU-hours."]}}